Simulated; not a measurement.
{"formula": "SrRhGa4", "space_group": "Cmcm", "property": "electric field gradients and quadrupole couplings", "method": {"name": "r²SCAN", "program": "dft", "known_error": "In our tests on 74 crystals, 83 quadrupole couplings of various elements lay typically 10% from the measured ones, and within 25% four times in five, though small ones can be far off."}, "notes": ["The gradients are for atoms at rest. Vzz is the tensor's principal value of largest size. A coupling is the size of eQVzz/h, for the isotope's tabulated quadrupole moment Q (Stone, IAEA, INDC(NDS)-0833, 2021). A site's number counts its element's sites in the structure's order."], "caution": "Some of these results are doubtful; see the notes after them.", "values": {"sites": {"Sr": {"Vzz_1e21_V_per_m2": 3.58, "asymmetry": 0.29, "isotope": "87Sr", "quadrupole_coupling_size_MHz": 26.4, "highest_NQR_line_MHz": 4.38}, "Rh": {"Vzz_1e21_V_per_m2": 2.89, "asymmetry": 0.34}, "Ga1": {"Vzz_1e21_V_per_m2": -4.17, "asymmetry": 1.0, "isotope": "69Ga", "quadrupole_coupling_size_MHz": 17.3, "highest_NQR_line_MHz": 9.95}, "Ga2": {"Vzz_1e21_V_per_m2": -11.1, "asymmetry": 0.2, "Vzz_axis": "along b (towards a neighbouring Rh)", "isotope": "69Ga", "quadrupole_coupling_size_MHz": 46.0, "highest_NQR_line_MHz": 23.2}, "Ga3": {"Vzz_1e21_V_per_m2": 7.22, "asymmetry": 0.49, "Vzz_axis": "along b", "isotope": "69Ga", "quadrupole_coupling_size_MHz": 29.8, "highest_NQR_line_MHz": 15.5}}}, "structure": {"cell": {"a": 4.265, "b": 16.224, "c": 6.709}, "sites": [["Sr", "4c", 0, 0.381, 0.25], ["Rh", "4c", 0, 0.7219, 0.25], ["Ga", "4a", 0, 0, 0], ["Ga", "4c", 0, 0.5714, 0.25], ["Ga", "8f", 0, 0.187, 0.0541]], "relaxed_in": "r²SCAN", "starting_structure": "a calculated one from the Alexandria database"}, "ground_state": {"method": "r²SCAN", "program": "dft", "energy_above_hull_meV_per_atom": 90, "magnetic_order": "none"}, "notes_on_the_results": {"notes": ["By Löwdin's projections, Ga1's p orbital along the axis of Vzz holds 0.70 electrons, and the two across it 0.60 each on average; Ga2's p orbital along the axis of Vzz holds 0.74 electrons, and the two across it 0.57 each on average; Ga3's p orbital along the axis of Vzz holds 0.60 electrons, and the two across it 0.72 each on average. These counts move charge from anions to cations, so they compare only between sites with like neighbours, and to about 0.03 electron. In our tests an imbalance of under 0.2 electron followed the gradient poorly.", "At Sr and Rh, a coarser mesh of k-points may change the gradient by up to a quarter, or by 0.04 × 10²¹ V/m² where it is small.", "Where the asymmetry is near 1, Vzz's sign and axis say little.", "The remaining notes are on the crystal's structure and ground state.", "Another structure of this formula, one from Alexandria in space group Pmma, lies 48 meV per atom below the crystal."]}, "run_times": {"this_property": ["r²SCAN single point with electric field gradients (12 atoms, 800 k-points): 20 s on 16 vCPUs (Intel Xeon).", "r²SCAN single point with electric field gradients (12 atoms, 360 k-points): 21 s on 4 vCPUs (AMD EPYC).", "r²SCAN single point (12 atoms, 360 k-points): 32 s on 4 vCPUs (AMD EPYC).", "Together these used 8.9 vCPU-minutes."]}}